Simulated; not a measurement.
{"formula": "LaCu3Co4O12", "space_group": "Im-3", "property": "large polarons", "method": {"name": "r²SCAN+U (U = 2.3 eV on Co), by Fröhlich's model and Feynman's solution of it, from the band masses, the Born charges and the vibrations at Γ", "program": "dft", "known_error": "In our tests on six simple semiconductors and halides, the electrons' coupling lay within 20% of the value that follows from measurements in five (listed by Devreese, arXiv:cond-mat/0004497) and was half of it in CuCl (whose measured phonon we took from memory), and holes, edges of d or f bands and compounds of Pb, Bi or Po weren't tested."}, "notes": ["Masses are in electron masses, at the polar phonons' energy from each band edge, and α is the Fröhlich coupling. The model leaves out short-range forces, which can trap a carrier whatever its α.", "Here k is in the reciprocal vectors of the cell that is given.", "The remaining notes are on the crystal's structure and ground state.", "r²SCAN binds monovalent Cu in oxides too weakly against divalent Cu and the metal, by about 0.1 eV for each Cu atom in our test against measurement. So it makes Cu₂O unstable against CuO and Cu, though the real one is stable.", "In a compound of low-spin Fe, Co or Ni without moments, the gap in r²SCAN+U can be too wide as well as too narrow."], "caution": "Some of these results are doubtful; see the notes after them.", "structure": {"cell": {"a": 7.153}, "sites": [["La", "2a", 0, 0, 0], ["Cu", "6b", 0, 0.5, 0.5], ["Co", "8c", 0.25, 0.25, 0.25], ["O", "24g", 0, 0.1766, 0.3113]], "relaxed_in": "r²SCAN+U (U = 2.3 eV on Co)", "starting_structure": "a calculated one from the Alexandria database"}, "values": {"electron_frohlich_coupling": 0.695, "electron_polaron_binding_meV": 37, "electron_polaron_mass_m_e": 2.0, "hole_frohlich_coupling": null, "hole_polaron_binding_meV": null, "hole_polaron_mass_m_e": null, "mean_longitudinal_polar_phonon_meV": 53}, "ground_state": {"method": "r²SCAN+U", "program": "dft", "energy_above_hull_meV_per_atom": 15, "magnetic_order": "none"}, "notes_on_the_results": {"notes": ["ε∞ is 9.54 and ε₀ is 13.7, and 1/ε∞ − 1/ε₀, as a mean over directions, is 0.0319. The longitudinal polar modes that screen most lie between 21 and 85 meV. One mean stands for them only roughly.", "Electrons, at Γ: the conductivity mass is 1.8, and α uses ⟨√m⟩² = 1.7, over 3 bands. Summed over the polar modes, α is 0.69, and with a mean phonon of 53 meV the length √(ħ/2mω) is 6.4 Å. The polaron is bound by 37.3 meV, and its mass is 2.0. By direction and band, the masses run from about 0.77 to 3.7 or more, so one mass stands for them only roughly.", "Holes, at a point near k = (0.3, 0, 0): the conductivity mass is 7.3, and α uses ⟨√m⟩² = 8.8. Summed over the polar modes, α is 1.56, and with a mean phonon of 53 meV the length √(ħ/2mω) is 2.9 Å. The polaron is bound by 84.8 meV, and its mass is 10. The polaron's binding and mass are unsure, and α is rough, since the length is too short for a model that treats the crystal as a continuum. None of these numbers for the holes counts as a value, since in r²SCAN+U another valley at a point near k = (0.27, 0, 0), or a flat stretch of the band, lies within 0.05 eV of their edge, and the model leaves that out.", "With so narrow a calculated gap, ε∞ and a light band's mass can be far off, and the polarons' values with them.", "The remaining notes are on the crystal's structure and ground state.", "One compound that might be among its lowest competing phases, Cu₅Co₁₉O₃₂ (structure by analogy, space group R3m, with 56 atoms in its primitive cell), went uncalculated, so the energy above the hull may be too low."]}, "run_times": {"this_property": ["r²SCAN+U DFPT Γ-point phonons, permittivity and Born charges with their ground state (20 atoms, 108 k-points, further k-points of its own for the field's response): 2.0 min on 16 vCPUs (AMD EPYC).", "r²SCAN+U single point with band energies, 4 runs (20 atoms, 6×6×6 k-mesh): from 10 s (bands at 20 k-points) to 19 s (bands at 106 k-points) on 16 vCPUs (AMD EPYC), summing to 54 s.", "r²SCAN+U single point with band energies (20 atoms, 6×6×6 k-mesh, bands at 1 k-point): 23 s on 4 vCPUs (AMD EPYC).", "Together these used 47 vCPU-minutes."]}}